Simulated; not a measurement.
{"series": "Pt adatoms on θ-TaN(0001), with different endings", "what_changes": "the surface's ending", "about": "These values are gathered from the members' own records, and the series may have further members that aren't given here. A pair of members is compared in the methods that have both. The methods disagree on it if two put it in opposite orders, each by more than any stated margin, and it's otherwise too close to tell if one is within that margin. Signs are counted likewise. A percentage is null where the mean size is within the margin. Agreement between methods doesn't show that they're right.", "quantities": [{"quantity": "barrier for hopping, in the easiest direction, in eV", "methods_and_checks": ["Plane-wave PAW in the DFT code. Sites and paths were searched on a learned potential that was corrected to each member's first method, and were converged in every semilocal one, while any hybrid's values are single points. A barrier for hopping is the highest saddle on the lowest route that was found from the adatom's lowest site to a copy of it, less that site's energy. On flat faces, mostly of metals, r²SCAN+rVV10's barriers have a median error of 26% against 87 measurements, which misses our mark of 20%. Only 9 of them weren't on metals."], "members": [{"member": "bare θ-TaN(0001), ending in Ta", "note": "Its own record lists a doubt.", "rev-vdW-DF2": 0.552, "r²SCAN+rVV10": 0.545, "RPBE": 0.5}, {"member": "θ-TaN(0001), with a full layer of NH in the places of the next N", "note": "Its own record lists a doubt, and the adatom is only metastable on the surface. The search's lowest site opens no bond of the surface's caps. A separate start, with the atom inside one of the surface's bonds to H, ended with one N–H bond open, 1.30 eV lower in rev-vdW-DF2. So any barriers are those of a metastable adatom, and the barrier to that reaction wasn't calculated. Any adsorption energy in this series is that of the opened structure.", "rev-vdW-DF2": 0.219, "r²SCAN+rVV10": 0.235, "RPBE": 0.356}], "agreement": {"margin": 0.02, "all methods": {"on_each_member's_sign": {"agree": 2, "disagree": 0}, "on_each_pair's_order": {"agree": 1, "disagree": 0}}, "r²SCAN+rVV10 against rev-vdW-DF2": {"on_each_member's_sign": {"agree": 2, "disagree": 0}, "on_each_pair's_order": {"agree": 1, "disagree": 0}, "mean_difference": 0.0045, "mean_absolute_difference_as_percent_of_the_mean_size": 3.0, "mean_absolute_difference_in_changes_between_members_as_percent_of_their_mean_size": 6.9}, "RPBE against rev-vdW-DF2": {"on_each_member's_sign": {"agree": 2, "disagree": 0}, "on_each_pair's_order": {"agree": 1, "disagree": 0}, "mean_difference": 0.0425, "mean_absolute_difference_as_percent_of_the_mean_size": 24.5, "mean_absolute_difference_in_changes_between_members_as_percent_of_their_mean_size": 56.8}}}, {"quantity": "adsorption energy, in eV", "methods_and_checks": ["Plane-wave PAW in the DFT code. Sites and paths were searched on a learned potential that was corrected to each member's first method, and were converged in every semilocal one, while any hybrid's values are single points. An adsorption energy is from the clean slab and the free atom, and is negative where the atom binds. Against 26 measured adsorption energies of metal atoms, nearly all on metals, r²SCAN+rVV10's median error is 26% (0.53 eV; always guessing the measured median gives 15%), and it binds too strongly in 21. That misses our mark of 10%."], "members": [{"member": "bare θ-TaN(0001), ending in Ta", "note": "Its own record lists a doubt.", "rev-vdW-DF2": -7.364, "r²SCAN+rVV10": -7.507, "RPBE": -6.492}, {"member": "θ-TaN(0001), with a full layer of NH in the places of the next N", "note": "Its own record lists a doubt, and the adatom is only metastable on the surface. The search's lowest site opens no bond of the surface's caps. A separate start, with the atom inside one of the surface's bonds to H, ended with one N–H bond open, 1.30 eV lower in rev-vdW-DF2. So any barriers are those of a metastable adatom, and the barrier to that reaction wasn't calculated. Any adsorption energy in this series is that of the opened structure.", "rev-vdW-DF2": -3.278, "r²SCAN+rVV10": -3.322, "RPBE": -2.443}], "agreement": {"margin": 0.02, "all methods": {"on_each_member's_sign": {"agree": 2, "disagree": 0}, "on_each_pair's_order": {"agree": 1, "disagree": 0}}, "r²SCAN+rVV10 against rev-vdW-DF2": {"on_each_member's_sign": {"agree": 2, "disagree": 0}, "on_each_pair's_order": {"agree": 1, "disagree": 0}, "mean_difference": -0.0935, "mean_absolute_difference_as_percent_of_the_mean_size": 1.8, "mean_absolute_difference_in_changes_between_members_as_percent_of_their_mean_size": 2.4}, "RPBE against rev-vdW-DF2": {"on_each_member's_sign": {"agree": 2, "disagree": 0}, "on_each_pair's_order": {"agree": 1, "disagree": 0}, "mean_difference": 0.853, "mean_absolute_difference_as_percent_of_the_mean_size": 16.0, "mean_absolute_difference_in_changes_between_members_as_percent_of_their_mean_size": 0.9}}}]}